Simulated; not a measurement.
{"formula": "Rb3Ba2US6", "space_group": "C2/m", "property": "Bader charges", "method": {"name": "r²SCAN+rVV10, with Bader's analysis of the density", "program": "our DFT code", "known_error": "In our tests on over 100 crystals, our DFT code's and VASP's mean charges of an element differed by 0.01 e in the median, and by about 0.3 e at most, in perchlorates, where our DFT code's match a calculation with all the electrons."}, "notes": ["A Bader charge is not an oxidation state: in a salt it's usually smaller, and in an alloy it also counts how the atoms share the space.", "Our own script averages the atoms' charges, and gives any maximum of the density on a bond between two like atoms of a non-metal or metalloid to those atoms.", "The values leave out spin–orbit coupling.", "The remaining notes are on the crystal's structure and ground state.", "A partly filled 5f shell has several states in r²SCAN, and a calculation can end in one that is up to 0.1 eV per atom above the lowest, with another gap and another ranking of the magnetic orders.", "The ground state's moments on uranium are the spins alone, without the orbital moments that spin–orbit coupling brings. The real moments on uranium, and their order, may be quite different, or they may vanish.", "r²SCAN puts the filled 5f levels of uranium too high and the empty ones too low, so the real gap may be much wider than r²SCAN's.", "With spin–orbit coupling a gap in r²SCAN+rVV10 is usually too narrow, so it needn't be nearer the real one than the gap without.", "r²SCAN+rVV10 can choose the wrong magnetic order, or give one to a crystal that really has none."], "caution": "The crystal's structure or ground state is in some doubt; see the notes after the results.", "values": {"mean_charges_e": {"Rb": 0.8, "Ba": 1.46, "U": 2.21, "S": -1.26}, "mean_basin_volumes_Å3": {"Rb": 29.5, "Ba": 27.7, "U": 18.8, "S": 36.0}}, "structure": {"cell": {"a": 7.648, "b": 13.206, "c": 7.937, "beta": 108.85}, "sites": [["Rb", "2a", 0, 0, 0], ["Rb", "4g", 0, 0.328, 0], ["Ba", "4h", 0, 0.1662, 0.5], ["U", "2d", 0, 0.5, 0.5], ["S", "4i", 0.283, 0, 0.7022], ["S", "8j", 0.211, 0.3564, 0.7021]], "relaxed_in": "r²SCAN+rVV10", "starting_structure": "a calculated one from the Alexandria database"}, "ground_state": {"method": "r²SCAN+rVV10", "program": "our DFT code", "energy_above_hull_meV_per_atom": 0, "magnetic_order": "ferromagnetic", "kind_of_order_is_decided_in_this_method": false}, "notes_on_the_results": {"notes": ["The remaining notes are on the crystal's structure and ground state.", "The magnetic order is undecided, since the lowest states are too close to rank with confidence. The spins lie 7.6 Å or more apart and hardly couple, so they would be paramagnetic at all but the lowest temperatures."]}, "run_times": {"this_property": ["Our DFT code, r²SCAN+rVV10 single point with Bader charges (12 atoms, 128 k-points, spin-polarised): 41 s on 16 vCPUs (AMD EPYC)."]}}